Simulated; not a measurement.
{"formula": "C12H7Cl3", "space_group": "Cc", "property": "electric field gradients and quadrupole couplings", "method": {"name": "r²SCAN+rVV10", "program": "dft", "known_error": "In our tests on 74 crystals, 83 quadrupole couplings of various elements lay typically 10% from the measured ones, and within 25% four times in five, though small ones can be far off."}, "notes": ["The gradients are for atoms at rest. Vzz is the tensor's principal value of largest size. A coupling is the size of eQVzz/h, for the isotope's tabulated quadrupole moment Q (Stone, IAEA, INDC(NDS)-0833, 2021). A site's number counts its element's sites in the structure's order.", "Our tests had no ²H. Where water or a CH₃, NH₃ or NH₄ group turns, a measured coupling is an average, and can be far smaller.", "The remaining notes are on the crystal's structure and ground state.", "In a crystal of molecules, the gap in r²SCAN+rVV10 was typically 35 to 45% narrower than by G₀W₀ in our tests."], "caution": "Some of these results are doubtful; see the notes after them.", "structure": {"cell": {"a": 3.788, "b": 17.282, "c": 15.627, "beta": 94.41}, "sites": [["C", "4a", 0, 0.0005, 0], ["C", "4a", 0.047, 0.0589, 0.0607], ["C", "4a", 0.105, 0.0139, 0.9183], ["C", "4a", 0.1321, 0.2665, 0.1016], ["C", "4a", 0.1683, 0.3158, 0.1726], ["C", "4a", 0.1913, 0.1306, 0.0407], ["C", "4a", 0.2423, 0.189, 0.1097], ["C", "4a", 0.2569, 0.0836, 0.8968], ["C", "4a", 0.2959, 0.142, 0.9578], ["C", "4a", 0.3191, 0.29, 0.2512], ["C", "4a", 0.3975, 0.1649, 0.1894], ["C", "4a", 0.4377, 0.2144, 0.2592], ["H", "4a", 0.0602, 0.3061, 0.8199], ["H", "4a", 0.3448, 0.0915, 0.8331], ["H", "4a", 0.3441, 0.3295, 0.3051], ["H", "4a", 0.3819, 0.4459, 0.0158], ["H", "4a", 0.4182, 0.1961, 0.9413], ["H", "4a", 0.4878, 0.1055, 0.1961], ["H", "4a", 0.4648, 0.4513, 0.6247], ["Cl", "4a", 0.0184, 0.4103, 0.1653], ["Cl", "4a", 0.047, 0.0583, 0.3412], ["Cl", "4a", 0.4367, 0.1979, 0.5059]], "relaxed_in": "r²SCAN+rVV10", "starting_structure": "a measured one from the Crystallography Open Database"}, "values": {"sites": {"C1": {"Vzz_1e21_V_per_m2": 2.67, "asymmetry": 0.22}, "C2": {"Vzz_1e21_V_per_m2": 2.78, "asymmetry": 0.12}, "C3": {"Vzz_1e21_V_per_m2": -3.64, "asymmetry": 0.67}, "C4": {"Vzz_1e21_V_per_m2": 2.95, "asymmetry": 0.83}, "C5": {"Vzz_1e21_V_per_m2": -3.03, "asymmetry": 0.92}, "C6": {"Vzz_1e21_V_per_m2": 2.17, "asymmetry": 0.63}, "C7": {"Vzz_1e21_V_per_m2": 2.21, "asymmetry": 0.44}, "C8": {"Vzz_1e21_V_per_m2": 2.46, "asymmetry": 0.22}, "C9": {"Vzz_1e21_V_per_m2": 2.85, "asymmetry": 0.05}, "C10": {"Vzz_1e21_V_per_m2": 2.48, "asymmetry": 0.38}, "C11": {"Vzz_1e21_V_per_m2": 2.65, "asymmetry": 0.26}, "C12": {"Vzz_1e21_V_per_m2": 3.04, "asymmetry": 0.07}, "H1": {"Vzz_1e21_V_per_m2": 2.87, "asymmetry": 0.06, "isotope": "2H", "quadrupole_coupling_size_MHz": 0.198, "highest_NQR_line_MHz": 0.151}, "H2": {"Vzz_1e21_V_per_m2": 2.85, "asymmetry": 0.07, "isotope": "2H", "quadrupole_coupling_size_MHz": 0.197, "highest_NQR_line_MHz": 0.151}, "H3": {"Vzz_1e21_V_per_m2": 2.86, "asymmetry": 0.07, "isotope": "2H", "quadrupole_coupling_size_MHz": 0.198, "highest_NQR_line_MHz": 0.152}, "H4": {"Vzz_1e21_V_per_m2": 2.87, "asymmetry": 0.07, "isotope": "2H", "quadrupole_coupling_size_MHz": 0.198, "highest_NQR_line_MHz": 0.152}, "H5": {"Vzz_1e21_V_per_m2": 2.87, "asymmetry": 0.07, "isotope": "2H", "quadrupole_coupling_size_MHz": 0.199, "highest_NQR_line_MHz": 0.152}, "H6": {"Vzz_1e21_V_per_m2": 2.88, "asymmetry": 0.07, "isotope": "2H", "quadrupole_coupling_size_MHz": 0.199, "highest_NQR_line_MHz": 0.152}, "H7": {"Vzz_1e21_V_per_m2": 2.86, "asymmetry": 0.06, "isotope": "2H", "quadrupole_coupling_size_MHz": 0.198, "highest_NQR_line_MHz": 0.151}, "Cl1": {"Vzz_1e21_V_per_m2": 35.9, "asymmetry": 0.15, "Vzz_axis": "towards a neighbouring C", "isotope": "35Cl", "quadrupole_coupling_size_MHz": 70.9, "highest_NQR_line_MHz": 35.6}, "Cl2": {"Vzz_1e21_V_per_m2": 34.5, "asymmetry": 0.11, "Vzz_axis": "towards a neighbouring C", "isotope": "35Cl", "quadrupole_coupling_size_MHz": 68.1, "highest_NQR_line_MHz": 34.1}, "Cl3": {"Vzz_1e21_V_per_m2": 36.1, "asymmetry": 0.16, "Vzz_axis": "towards a neighbouring C", "isotope": "35Cl", "quadrupole_coupling_size_MHz": 71.3, "highest_NQR_line_MHz": 35.8}}}, "ground_state": {"method": "r²SCAN+rVV10", "program": "dft", "energy_above_hull_meV_per_atom": 190, "magnetic_order": "none"}, "notes_on_the_results": {"notes": ["By Löwdin's projections, Cl1's p orbital along the axis of Vzz holds 1.26 electrons, and the two across it 1.93 each on average; Cl2's p orbital along the axis of Vzz holds 1.28 electrons, and the two across it 1.94 each on average; Cl3's p orbital along the axis of Vzz holds 1.27 electrons, and the two across it 1.93 each on average. These counts move charge from anions to cations, so they compare only between sites with like neighbours, and to about 0.03 electron. In our tests such counts followed large changes of a gradient, but not always those of about 10%.", "Where the asymmetry is near 1, Vzz's sign and axis say little."]}, "run_times": {"this_property": ["r²SCAN+rVV10 single point with electric field gradients (44 atoms, 96 k-points): 30 s on 16 vCPUs (Intel Xeon).", "r²SCAN+rVV10 single point (44 atoms, 96 k-points): 36 s on 16 vCPUs (AMD EPYC).", "Together these used 18 vCPU-minutes."]}}